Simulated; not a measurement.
{"material": "amorphous B₀.₈Y₀.₂O₁.₅ on 4H-SiC", "family": "amorphous insulators on GaN and silicon carbide", "design": {"channel": "4H-SiC", "host": "B", "guest": "Y", "share": 0.2, "nitrogen": 0}, "what": "one periodic stack of amorphous B₀.₈Y₀.₂O₁.₅ and 4H-SiC(0001), with two interfaces", "formula": "Y9B37C120H24O81Si120", "method": "Quenched from the melt with the learned potential PET-MAD, and partly relaxed in r²SCAN with the channel's inner planes held. The barriers use this stack's line-up, HSE06 edges for the channel, and dielectric-dependent PBE0 edges for the vibrating glass. The channel is two mirrored halves, whose backs are capped with hydrogen and face each other across a gap.", "check_against_measurements": {"summary": "Barriers for holes were compared with 18 photoemission values from three groups, mostly of simple oxides on GaN. A change of insulator within one group's values was 0.63 eV off, against 1.03 eV for predicting no change, but among the metal oxides alone it was hardly better than predicting no change. Barriers for electrons failed the same check (1.6 eV off, no better than no change), and oxynitrides, the interface's own dipole and the other properties are unchecked.", "properties": {"barrier for holes": {"bar": "missed, with an error in a change of 0.63 eV, where 0.5 was allowed and predicting no change gives 1.03", "least_change_taken_as_resolved": "0.65 eV"}}, "failed": {"barrier for electrons": "an error in a change of 1.63 eV, against a bar of 0.50 and 1.60 for predicting no change"}}, "known_limit": "Against 12 measured cases on GaN and SiC, ten of this method's conduction edges were within about 0.8 eV, as often high as low. MgO's was about 3 eV too low, and that of an oxide of Al and Ti 1.5 eV too high. So a change in the barrier for electrons between insulators was no better than predicting none.", "caveats": ["By our own rule, a cell is partly crystallised if its cations' strongest Bragg peak is over half a perfect crystal's. Glassy ones have 0.15 to 0.4 of it, and some lie between.", "The hybrid's gaps of these glasses can miss those of real films by about 2 eV either way. Silica's is 9.9 eV against a measured 8.9 (Afanas'ev and Stesmans, 2000), and MgO's barriers on GaN are 2.3 eV for holes and 0.1 for electrons, against a measured 1.2 and 2.8 (Supardan and colleagues, 2019)."], "quench_ps": 13.8, "partly_crystallised": false, "strongest_bragg_peak_of_the_cations": 0.187, "barriers_ev": {"electrons": 1.96, "holes": 3.336}, "r2scan_gap_at_one_k_point_ev": 3.095, "largest_force_left_ev_angstrom": 0.211, "structure_from_learned_potential": {"lattice_angstrom": [[9.228, 5.328, 0.0], [-9.228, 5.328, 0.0], [0.0, 0.0, 45.824]], "sites_fractional": [["Si", 0.9998, 0.5058, 0.5987], ["Si", 0.1605, 0.8276, 0.5983], ["Si", 0.9992, 0.0003, 0.6], ["Si", 0.1652, 0.3361, 0.5984], ["Si", 0.3326, 0.667, 0.5974], ["Si", 0.3304, 0.1725, 0.5977], ["Si", 0.4969, 0.4963, 0.5978], ["Si", 0.6619, 0.8325, 0.5967], ["Si", 0.4984, 0.0035, 0.5971], ["Si", 0.6621, 0.329, 0.5971], ["Si", 0.8284, 0.6679, 0.5996], ["Si", 0.8338, 0.1672, 0.5985], ["C", 0.1662, 0.6665, 0.5835], ["C", 0.3283, 0.0006, 0.5859], ["C", 0.1632, 0.1675, 0.5842], ["C", 0.333, 0.5006, 0.5841], ["C", 0.497, 0.8362, 0.5839], ["C", 0.4988, 0.3326, 0.5833], ["C", 0.6619, 0.665, 0.5845], ["C", 0.8323, 0.0003, 0.585], ["C", 0.6675, 0.1661, 0.5836], ["C", 0.8294, 0.4997, 0.5854], ["C", 0.997, 0.833, 0.5849], ["C", 0.9975, 0.3361, 0.5853], ["Si", 0.1664, 0.6664, 0.5429], ["Si", 0.3318, 0.9999, 0.5436], ["Si", 0.1658, 0.1665, 0.5434], ["Si", 0.3333, 0.4999, 0.5431], ["Si", 0.4994, 0.8339, 0.5429], ["Si", 0.4998, 0.3333, 0.5427], ["Si", 0.6659, 0.666, 0.5433], ["Si", 0.8336, 0.0003, 0.5435], ["Si", 0.6674, 0.1666, 0.5428], ["Si", 0.8327, 0.5001, 0.5437], ["Si", 0.9994, 0.8334, 0.5437], ["Si", 0.9994, 0.334, 0.5436], ["C", 0.1667, 0.5, 0.5295], ["C", 0.3333, 0.8333, 0.5295], ["C", 0.1667, 1.0, 0.5295], ["C", 0.3333, 0.3333, 0.5295], ["C", 0.5, 0.6667, 0.5295], ["C", 0.5, 0.1667, 0.5295], ["C", 0.6667, 0.5, 0.5295], ["C", 0.8333, 0.8333, 0.5295], ["C", 0.6667, 1.0, 0.5295], ["C", 0.8333, 0.3333, 0.5295], ["C", 0.0, 0.6667, 0.5295], ["C", 0.0, 0.1667, 0.5295], ["Si", 0.1667, 0.5, 0.4881], ["Si", 0.3333, 0.8333, 0.4881], ["Si", 0.1667, 1.0, 0.4881], ["Si", 0.3333, 0.3333, 0.4881], ["Si", 0.5, 0.6667, 0.4881], ["Si", 0.5, 0.1667, 0.4881], ["Si", 0.6667, 0.5, 0.4881], ["Si", 0.8333, 0.8333, 0.4881], ["Si", 0.6667, 1.0, 0.4881], ["Si", 0.8333, 0.3333, 0.4881], ["Si", 0.0, 0.6667, 0.4881], ["Si", 0.0, 0.1667, 0.4881], ["C", 0.1667, 0.6667, 0.4744], ["C", 0.3333, 0.0, 0.4744], ["C", 0.1667, 0.1667, 0.4744], ["C", 0.3333, 0.5, 0.4744], ["C", 0.5, 0.8333, 0.4744], ["C", 0.5, 0.3333, 0.4744], ["C", 0.6667, 0.6667, 0.4744], ["C", 0.8333, 0.0, 0.4744], ["C", 0.6667, 0.1667, 0.4744], ["C", 0.8333, 0.5, 0.4744], ["C", 0.0, 0.8333, 0.4744], ["C", 0.0, 0.3333, 0.4744], ["Si", 0.1667, 0.6667, 0.4332], ["Si", 0.3333, 0.0, 0.4332], ["Si", 0.1667, 0.1667, 0.4332], ["Si", 0.3333, 0.5, 0.4332], ["Si", 0.5, 0.8333, 0.4332], ["Si", 0.5, 0.3333, 0.4332], ["Si", 0.6667, 0.6667, 0.4332], ["Si", 0.8333, 0.0, 0.4332], ["Si", 0.6667, 0.1667, 0.4332], ["Si", 0.8333, 0.5, 0.4332], ["Si", 0.0, 0.8333, 0.4332], ["Si", 0.0, 0.3333, 0.4332], ["C", 1.0, 0.5, 0.4196], ["C", 0.1667, 0.8333, 0.4196], ["C", 0.0, 0.0, 0.4196], ["C", 0.1667, 0.3333, 0.4196], ["C", 0.3333, 0.6667, 0.4196], ["C", 0.3333, 0.1667, 0.4196], ["C", 0.5, 0.5, 0.4196], ["C", 0.6667, 0.8333, 0.4196], ["C", 0.5, 1.0, 0.4196], ["C", 0.6667, 0.3333, 0.4196], ["C", 0.8333, 0.6667, 0.4196], ["C", 0.8333, 0.1667, 0.4196], ["Si", 1.0, 0.5, 0.3782], ["Si", 0.1667, 0.8333, 0.3782], ["Si", 0.0, 0.0, 0.3782], ["Si", 0.1667, 0.3333, 0.3782], ["Si", 0.3333, 0.6667, 0.3782], ["Si", 0.3333, 0.1667, 0.3782], ["Si", 0.5, 0.5, 0.3782], ["Si", 0.6667, 0.8333, 0.3782], ["Si", 0.5, 1.0, 0.3782], ["Si", 0.6667, 0.3333, 0.3782], ["Si", 0.8333, 0.6667, 0.3782], ["Si", 0.8333, 0.1667, 0.3782], ["C", 0.1667, 0.6667, 0.3645], ["C", 0.3333, 0.0, 0.3645], ["C", 0.1667, 0.1667, 0.3645], ["C", 0.3333, 0.5, 0.3645], ["C", 0.5, 0.8333, 0.3645], ["C", 0.5, 0.3333, 0.3645], ["C", 0.6667, 0.6667, 0.3645], ["C", 0.8333, 0.0, 0.3645], ["C", 0.6667, 0.1667, 0.3645], ["C", 0.8333, 0.5, 0.3645], ["C", 0.0, 0.8333, 0.3645], ["C", 0.0, 0.3333, 0.3645], ["H", 0.1667, 0.6667, 0.3411], ["H", 0.3333, 0.0, 0.3411], ["H", 0.1667, 0.1667, 0.3411], ["H", 0.3333, 0.5, 0.3411], ["H", 0.5, 0.8333, 0.3411], ["H", 0.5, 0.3333, 0.3411], ["H", 0.6667, 0.6667, 0.3411], ["H", 0.8333, 0.0, 0.3411], ["H", 0.6667, 0.1667, 0.3411], ["H", 0.8333, 0.5, 0.3411], ["H", 0.0, 0.8333, 0.3411], ["H", 0.0, 0.3333, 0.3411], ["Si", 0.0031, 0.5074, 0.0006], ["Si", 0.1651, 0.8305, 0.9989], ["Si", 0.9978, 0.0055, 0.998], ["Si", 0.1677, 0.3397, 0.0016], ["Si", 0.3329, 0.6683, 0.0011], ["Si", 0.3364, 0.1791, 0.9981], ["Si", 0.497, 0.4993, 0.0014], ["Si", 0.6663, 0.8302, 0.0004], ["Si", 0.5043, 0.0054, 0.9975], ["Si", 0.6693, 0.3389, 0.0022], ["Si", 0.8303, 0.6711, 0.0], ["Si", 0.8395, 0.167, 0.9978], ["C", 0.1683, 0.6703, 0.0151], ["C", 0.3339, 0.0044, 0.0102], ["C", 0.1662, 0.1695, 0.0131], ["C", 0.3343, 0.5033, 0.0154], ["C", 0.5025, 0.838, 0.0126], ["C", 0.5008, 0.3357, 0.015], ["C", 0.6645, 0.6658, 0.0148], ["C", 0.8313, 0.999, 0.0136], ["C", 0.6706, 0.169, 0.0124], ["C", 0.8363, 0.5073, 0.014], ["C", 0.0006, 0.8375, 0.012], ["C", 0.9988, 0.3372, 0.0135], ["Si", 0.1668, 0.6672, 0.0554], ["Si", 0.3335, 0.0009, 0.0536], ["Si", 0.1665, 0.1667, 0.0544], ["Si", 0.3335, 0.5005, 0.0556], ["Si", 0.5009, 0.8349, 0.0545], ["Si", 0.4995, 0.3334, 0.0554], ["Si", 0.6663, 0.6664, 0.0554], ["Si", 0.833, 0.9999, 0.0546], ["Si", 0.6675, 0.1662, 0.0542], ["Si", 0.8342, 0.5018, 0.0551], ["Si", 0.0002, 0.8344, 0.0541], ["Si", 0.9993, 0.3338, 0.0547], ["C", 0.1667, 0.5, 0.0686], ["C", 0.3333, 0.8333, 0.0686], ["C", 0.1667, 1.0, 0.0686], ["C", 0.3333, 0.3333, 0.0686], ["C", 0.5, 0.6667, 0.0686], ["C", 0.5, 0.1667, 0.0686], ["C", 0.6667, 0.5, 0.0686], ["C", 0.8333, 0.8333, 0.0686], ["C", 0.6667, 1.0, 0.0686], ["C", 0.8333, 0.3333, 0.0686], ["C", 0.0, 0.6667, 0.0686], ["C", 0.0, 0.1667, 0.0686], ["Si", 0.1667, 0.5, 0.1099], ["Si", 0.3333, 0.8333, 0.1099], ["Si", 0.1667, 1.0, 0.1099], ["Si", 0.3333, 0.3333, 0.1099], ["Si", 0.5, 0.6667, 0.1099], ["Si", 0.5, 0.1667, 0.1099], ["Si", 0.6667, 0.5, 0.1099], ["Si", 0.8333, 0.8333, 0.1099], ["Si", 0.6667, 1.0, 0.1099], ["Si", 0.8333, 0.3333, 0.1099], ["Si", 0.0, 0.6667, 0.1099], ["Si", 0.0, 0.1667, 0.1099], ["C", 0.1667, 0.6667, 0.1237], ["C", 0.3333, 0.0, 0.1237], ["C", 0.1667, 0.1667, 0.1237], ["C", 0.3333, 0.5, 0.1237], ["C", 0.5, 0.8333, 0.1237], ["C", 0.5, 0.3333, 0.1237], ["C", 0.6667, 0.6667, 0.1237], ["C", 0.8333, 0.0, 0.1237], ["C", 0.6667, 0.1667, 0.1237], ["C", 0.8333, 0.5, 0.1237], ["C", 0.0, 0.8333, 0.1237], ["C", 0.0, 0.3333, 0.1237], ["Si", 0.1667, 0.6667, 0.1648], ["Si", 0.3333, 0.0, 0.1648], ["Si", 0.1667, 0.1667, 0.1648], ["Si", 0.3333, 0.5, 0.1648], ["Si", 0.5, 0.8333, 0.1648], ["Si", 0.5, 0.3333, 0.1648], ["Si", 0.6667, 0.6667, 0.1648], ["Si", 0.8333, 0.0, 0.1648], ["Si", 0.6667, 0.1667, 0.1648], ["Si", 0.8333, 0.5, 0.1648], ["Si", 0.0, 0.8333, 0.1648], ["Si", 0.0, 0.3333, 0.1648], ["C", 1.0, 0.5, 0.1785], ["C", 0.1667, 0.8333, 0.1785], ["C", 0.0, 0.0, 0.1785], ["C", 0.1667, 0.3333, 0.1785], ["C", 0.3333, 0.6667, 0.1785], ["C", 0.3333, 0.1667, 0.1785], ["C", 0.5, 0.5, 0.1785], ["C", 0.6667, 0.8333, 0.1785], ["C", 0.5, 1.0, 0.1785], ["C", 0.6667, 0.3333, 0.1785], ["C", 0.8333, 0.6667, 0.1785], ["C", 0.8333, 0.1667, 0.1785], ["Si", 1.0, 0.5, 0.2198], ["Si", 0.1667, 0.8333, 0.2198], ["Si", 0.0, 0.0, 0.2198], ["Si", 0.1667, 0.3333, 0.2198], ["Si", 0.3333, 0.6667, 0.2198], ["Si", 0.3333, 0.1667, 0.2198], ["Si", 0.5, 0.5, 0.2198], ["Si", 0.6667, 0.8333, 0.2198], ["Si", 0.5, 1.0, 0.2198], ["Si", 0.6667, 0.3333, 0.2198], ["Si", 0.8333, 0.6667, 0.2198], ["Si", 0.8333, 0.1667, 0.2198], ["C", 0.1667, 0.6667, 0.2335], ["C", 0.3333, 0.0, 0.2335], ["C", 0.1667, 0.1667, 0.2335], ["C", 0.3333, 0.5, 0.2335], ["C", 0.5, 0.8333, 0.2335], ["C", 0.5, 0.3333, 0.2335], ["C", 0.6667, 0.6667, 0.2335], ["C", 0.8333, 0.0, 0.2335], ["C", 0.6667, 0.1667, 0.2335], ["C", 0.8333, 0.5, 0.2335], ["C", 0.0, 0.8333, 0.2335], ["C", 0.0, 0.3333, 0.2335], ["H", 0.1667, 0.6667, 0.2569], ["H", 0.3333, 0.0, 0.2569], ["H", 0.1667, 0.1667, 0.2569], ["H", 0.3333, 0.5, 0.2569], ["H", 0.5, 0.8333, 0.2569], ["H", 0.5, 0.3333, 0.2569], ["H", 0.6667, 0.6667, 0.2569], ["H", 0.8333, 0.0, 0.2569], ["H", 0.6667, 0.1667, 0.2569], ["H", 0.8333, 0.5, 0.2569], ["H", 0.0, 0.8333, 0.2569], ["H", 0.0, 0.3333, 0.2569], ["B", 0.7251, 0.7243, 0.9504], ["O", 0.8423, 0.1693, 0.635], ["O", 0.7371, 0.8943, 0.6791], ["O", 0.0215, 0.6765, 0.6765], ["O", 0.5185, 0.021, 0.9616], ["O", 0.2028, 0.5305, 0.8889], ["Y", 0.1103, 0.1874, 0.6669], ["B", 0.802, 0.1724, 0.6631], ["O", 0.8306, 0.0066, 0.9218], ["B", 0.485, 0.5917, 0.8691], ["B", 0.0568, 0.6667, 0.6484], ["O", 0.4411, 0.9335, 0.8187], ["O", 0.121, 0.8716, 0.7301], ["Y", 0.4917, 0.3854, 0.718], ["O", 0.5298, 0.33, 0.8401], ["O", 0.5629, 0.2353, 0.7299], ["O", 0.2943, 0.8568, 0.7727], ["B", 0.8718, 0.9975, 0.7801], ["B", 0.6938, 0.6571, 0.722], ["O", 0.8614, 0.158, 0.963], ["B", 0.1963, 0.6278, 0.8198], ["O", 0.2418, 0.6117, 0.6802], ["B", 0.6541, 0.3592, 0.9394], ["B", 0.3921, 0.8321, 0.7945], ["B", 0.0606, 0.1118, 0.8599], ["Y", 0.1729, 0.9874, 0.7741], ["O", 0.1404, 0.6573, 0.9221], ["Y", 0.6037, 0.8394, 0.7213], ["O", 0.7546, 0.1037, 0.7313], ["O", 0.3293, 0.6676, 0.9663], ["O", 0.0032, 0.0077, 0.6352], ["B", 0.1005, 0.398, 0.7337], ["O", 0.1085, 0.6884, 0.8177], ["O", 0.1769, 0.3589, 0.9669], ["O", 0.5396, 0.3658, 0.9282], ["B", 0.8651, 0.2109, 0.715], ["O", 0.1661, 0.3392, 0.6332], ["B", 0.6998, 0.6244, 0.897], ["O", 0.338, 0.204, 0.6335], ["O", 0.5303, 0.5268, 0.7986], ["O", 0.1588, 0.5095, 0.8376], ["O", 0.0604, 0.2057, 0.9276], ["O", 0.6464, 0.8237, 0.6317], ["O", 0.3526, 0.2218, 0.9635], ["O", 0.4846, 0.4689, 0.6336], ["O", 0.6013, 0.3905, 0.7685], ["O", 0.4736, 0.8632, 0.9199], ["B", 0.3968, 0.8659, 0.7526], ["B", 0.6248, 0.2831, 0.7557], ["B", 0.6652, 0.2414, 0.9012], ["O", 0.2239, 0.1232, 0.7307], ["Y", 0.4277, 0.638, 0.9304], ["O", 0.5134, 0.03, 0.633], ["B", 0.6264, 0.8286, 0.6603], ["O", 0.5527, 0.6132, 0.7316], ["B", 0.5207, 0.9925, 0.9329], ["O", 0.1479, 0.2972, 0.7269], ["O", 0.9069, 0.6708, 0.846], ["O", 0.3536, 0.4827, 0.8566], ["O", 0.0163, 0.5344, 0.965], ["O", 0.3248, 0.6893, 0.8061], ["O", 0.7001, 0.2273, 0.7709], ["O", 0.3939, 0.8571, 0.7237], ["O", 0.6605, 0.7947, 0.9641], ["B", 0.5513, 0.2398, 0.8552], ["O", 0.7905, 0.8557, 0.7908], ["O", 0.1521, 0.7963, 0.9633], ["B", 0.2359, 0.5065, 0.8609], ["O", 0.3327, 0.0865, 0.8092], ["O", 0.823, 0.6734, 0.6343], ["O", 0.6744, 0.1635, 0.6705], ["O", 0.4523, 0.0866, 0.8537], ["B", 0.4243, 0.3559, 0.9465], ["O", 0.7476, 0.3455, 0.9205], ["B", 0.4032, 0.0368, 0.8252], ["O", 0.4871, 0.492, 0.9655], ["B", 0.1082, 0.5819, 0.897], ["O", 0.897, 0.1918, 0.686], ["O", 0.2747, 0.2756, 0.7699], ["O", 0.3653, 0.3292, 0.6767], ["Y", 0.1613, 0.6878, 0.7137], ["O", 0.1428, 0.1909, 0.8404], ["O", 0.9822, 0.0134, 0.963], ["B", 0.1045, 0.6623, 0.9508], ["O", 0.34, 0.6712, 0.6324], ["O", 0.8279, 0.6265, 0.8951], ["O", 0.9791, 0.0273, 0.88], ["O", 0.9864, 0.8119, 0.8036], ["O", 0.6798, 0.3569, 0.9677], ["O", 0.597, 0.5681, 0.8755], ["B", 0.1332, 0.9881, 0.7157], ["O", 0.7112, 0.5631, 0.7043], ["B", 0.6323, 0.5154, 0.785], ["B", 0.8422, 0.7633, 0.7929], ["Y", 0.8775, 0.778, 0.676], ["O", 0.4921, 0.757, 0.674], ["O", 0.1769, 0.5323, 0.7423], ["O", 0.9518, 0.3396, 0.7281], ["Y", 0.3602, 0.3305, 0.8157], ["O", 0.7571, 0.0211, 0.8733], ["O", 0.6719, 0.6835, 0.9217], ["O", 0.5006, 0.8621, 0.7702], ["B", 0.3512, 0.674, 0.6619], ["O", 0.0078, 0.5349, 0.6342], ["O", 0.6411, 0.2938, 0.6328], ["O", 0.3195, 0.3724, 0.9271], ["O", 0.4855, 0.7116, 0.8777], ["O", 0.7965, 0.7978, 0.7248], ["O", 0.8101, 0.6803, 0.9638], ["B", 0.6025, 0.1626, 0.6452], ["O", 0.777, 0.6231, 0.7847], ["O", 0.6708, 0.2744, 0.8724], ["O", 0.5684, 0.1003, 0.9102], ["O", 0.0725, 0.9888, 0.6905], ["O", 0.1447, 0.7984, 0.6338], ["O", 0.8031, 0.0802, 0.7812], ["B", 0.7525, 0.1404, 0.7622], ["B", 0.1812, 0.3056, 0.9401], ["B", 0.4005, 0.3394, 0.6479], ["O", 0.0052, 0.0469, 0.7702], ["B", 0.9998, 0.7153, 0.823], ["O", 0.0064, 0.5708, 0.8779], ["B", 0.934, 0.0971, 0.9444], ["B", 0.9109, 0.619, 0.8733], ["Y", 0.5365, 0.936, 0.8727], ["B", 0.2016, 0.2307, 0.745], ["B", 0.8495, 0.0206, 0.8929]]}, "structure_after_r2scan": {"lattice_angstrom": [[9.228, 5.328, 0.0], [-9.228, 5.328, 0.0], [0.0, 0.0, 45.824]], "sites_fractional": [["Si", 0.001, 0.5047, 0.5983], ["Si", 0.1618, 0.8269, 0.5978], ["Si", 0.0005, 0.9981, 0.5995], ["Si", 0.1666, 0.3364, 0.5978], ["Si", 0.334, 0.6661, 0.5974], ["Si", 0.3315, 0.1709, 0.5971], ["Si", 0.4979, 0.4952, 0.5975], ["Si", 0.6627, 0.8318, 0.5968], ["Si", 0.4998, 0.0027, 0.5973], ["Si", 0.6635, 0.3282, 0.5973], ["Si", 0.8296, 0.6669, 0.5993], ["Si", 0.8358, 0.1662, 0.5984], ["C", 0.1679, 0.6659, 0.5835], ["C", 0.3297, 0.9997, 0.5859], ["C", 0.1638, 0.1665, 0.5843], ["C", 0.3344, 0.5004, 0.584], ["C", 0.498, 0.8354, 0.5841], ["C", 0.5003, 0.3317, 0.5833], ["C", 0.6629, 0.6646, 0.5846], ["C", 0.8336, 0.999, 0.5852], ["C", 0.669, 0.1655, 0.5838], ["C", 0.8303, 0.4988, 0.5854], ["C", 0.9983, 0.8321, 0.5846], ["C", 0.9985, 0.3353, 0.5852], ["Si", 0.1668, 0.6663, 0.5429], ["Si", 0.3321, 0.9997, 0.5435], ["Si", 0.1658, 0.1662, 0.5432], ["Si", 0.3336, 0.5001, 0.543], ["Si", 0.4994, 0.8338, 0.5429], ["Si", 0.5002, 0.3333, 0.5426], ["Si", 0.6659, 0.6658, 0.5433], ["Si", 0.8338, 0.0, 0.5435], ["Si", 0.6677, 0.1664, 0.5429], ["Si", 0.8326, 0.4997, 0.5436], ["Si", 0.9995, 0.8333, 0.5435], ["Si", 0.9995, 0.3338, 0.5435], ["C", 0.1667, 0.5, 0.5295], ["C", 0.3333, 0.8333, 0.5295], ["C", 0.1667, 1.0, 0.5295], ["C", 0.3333, 0.3333, 0.5295], ["C", 0.5, 0.6667, 0.5295], ["C", 0.5, 0.1667, 0.5295], ["C", 0.6667, 0.5, 0.5295], ["C", 0.8333, 0.8333, 0.5295], ["C", 0.6667, 1.0, 0.5295], ["C", 0.8333, 0.3333, 0.5295], ["C", 0.0, 0.6667, 0.5295], ["C", 0.0, 0.1667, 0.5295], ["Si", 0.1667, 0.5, 0.4881], ["Si", 0.3333, 0.8333, 0.4881], ["Si", 0.1667, 1.0, 0.4881], ["Si", 0.3333, 0.3333, 0.4881], ["Si", 0.5, 0.6667, 0.4881], ["Si", 0.5, 0.1667, 0.4881], ["Si", 0.6667, 0.5, 0.4881], ["Si", 0.8333, 0.8333, 0.4881], ["Si", 0.6667, 1.0, 0.4881], ["Si", 0.8333, 0.3333, 0.4881], ["Si", 0.0, 0.6667, 0.4881], ["Si", 0.0, 0.1667, 0.4881], ["C", 0.1667, 0.6667, 0.4744], ["C", 0.3333, 0.0, 0.4744], ["C", 0.1667, 0.1667, 0.4744], ["C", 0.3333, 0.5, 0.4744], ["C", 0.5, 0.8333, 0.4744], ["C", 0.5, 0.3333, 0.4744], ["C", 0.6667, 0.6667, 0.4744], ["C", 0.8333, 0.0, 0.4744], ["C", 0.6667, 0.1667, 0.4744], ["C", 0.8333, 0.5, 0.4744], ["C", 0.0, 0.8333, 0.4744], ["C", 0.0, 0.3333, 0.4744], ["Si", 0.1667, 0.6667, 0.4332], ["Si", 0.3333, 0.0, 0.4332], ["Si", 0.1667, 0.1667, 0.4332], ["Si", 0.3333, 0.5, 0.4332], ["Si", 0.5, 0.8333, 0.4332], ["Si", 0.5, 0.3333, 0.4332], ["Si", 0.6667, 0.6667, 0.4332], ["Si", 0.8333, 0.0, 0.4332], ["Si", 0.6667, 0.1667, 0.4332], ["Si", 0.8333, 0.5, 0.4332], ["Si", 0.0, 0.8333, 0.4332], ["Si", 0.0, 0.3333, 0.4332], ["C", 1.0, 0.5, 0.4196], ["C", 0.1667, 0.8333, 0.4196], ["C", 0.0, 0.0, 0.4196], ["C", 0.1667, 0.3333, 0.4196], ["C", 0.3333, 0.6667, 0.4196], ["C", 0.3333, 0.1667, 0.4196], ["C", 0.5, 0.5, 0.4196], ["C", 0.6667, 0.8333, 0.4196], ["C", 0.5, 1.0, 0.4196], ["C", 0.6667, 0.3333, 0.4196], ["C", 0.8333, 0.6667, 0.4196], ["C", 0.8333, 0.1667, 0.4196], ["Si", 1.0, 0.5, 0.3782], ["Si", 0.1667, 0.8333, 0.3782], ["Si", 0.0, 0.0, 0.3782], ["Si", 0.1667, 0.3333, 0.3782], ["Si", 0.3333, 0.6667, 0.3782], ["Si", 0.3333, 0.1667, 0.3782], ["Si", 0.5, 0.5, 0.3782], ["Si", 0.6667, 0.8333, 0.3782], ["Si", 0.5, 1.0, 0.3782], ["Si", 0.6667, 0.3333, 0.3782], ["Si", 0.8333, 0.6667, 0.3782], ["Si", 0.8333, 0.1667, 0.3782], ["C", 0.1667, 0.6667, 0.3645], ["C", 0.3333, 0.0, 0.3645], ["C", 0.1667, 0.1667, 0.3645], ["C", 0.3333, 0.5, 0.3645], ["C", 0.5, 0.8333, 0.3645], ["C", 0.5, 0.3333, 0.3645], ["C", 0.6667, 0.6667, 0.3645], ["C", 0.8333, 0.0, 0.3645], ["C", 0.6667, 0.1667, 0.3645], ["C", 0.8333, 0.5, 0.3645], ["C", 0.0, 0.8333, 0.3645], ["C", 0.0, 0.3333, 0.3645], ["H", 0.1667, 0.6667, 0.3411], ["H", 0.3333, 0.0, 0.3411], ["H", 0.1667, 0.1667, 0.3411], ["H", 0.3333, 0.5, 0.3411], ["H", 0.5, 0.8333, 0.3411], ["H", 0.5, 0.3333, 0.3411], ["H", 0.6667, 0.6667, 0.3411], ["H", 0.8333, 0.0, 0.3411], ["H", 0.6667, 0.1667, 0.3411], ["H", 0.8333, 0.5, 0.3411], ["H", 0.0, 0.8333, 0.3411], ["H", 0.0, 0.3333, 0.3411], ["Si", 0.0025, 0.5043, 0.0007], ["Si", 0.1648, 0.8276, 0.999], ["Si", 0.9978, 0.0026, 0.9985], ["Si", 0.1673, 0.3367, 0.0016], ["Si", 0.3319, 0.6656, 0.0015], ["Si", 0.3355, 0.1742, 0.9987], ["Si", 0.4964, 0.4954, 0.0016], ["Si", 0.6657, 0.8263, 0.0005], ["Si", 0.5032, 0.0018, 0.9985], ["Si", 0.6688, 0.335, 0.0018], ["Si", 0.8307, 0.6679, 0.0003], ["Si", 0.8377, 0.1634, 0.998], ["C", 0.1675, 0.6676, 0.0152], ["C", 0.3331, 0.001, 0.0105], ["C", 0.1661, 0.1671, 0.0132], ["C", 0.334, 0.5006, 0.0152], ["C", 0.5022, 0.8348, 0.0128], ["C", 0.5011, 0.3325, 0.0148], ["C", 0.6641, 0.6625, 0.0148], ["C", 0.8306, 0.996, 0.0136], ["C", 0.67, 0.1664, 0.0125], ["C", 0.8351, 0.5036, 0.0138], ["C", 0.0007, 0.8351, 0.012], ["C", 0.9983, 0.3342, 0.0133], ["Si", 0.1666, 0.6667, 0.0554], ["Si", 0.3331, 0.0002, 0.0538], ["Si", 0.1665, 0.1663, 0.0545], ["Si", 0.3334, 0.5, 0.0556], ["Si", 0.5009, 0.8341, 0.0546], ["Si", 0.4997, 0.333, 0.0554], ["Si", 0.6661, 0.6657, 0.0554], ["Si", 0.8326, 0.9992, 0.0546], ["Si", 0.6676, 0.166, 0.0543], ["Si", 0.8339, 0.5012, 0.055], ["Si", 0.0002, 0.8339, 0.0542], ["Si", 0.9992, 0.3333, 0.0547], ["C", 0.1667, 0.5, 0.0686], ["C", 0.3333, 0.8333, 0.0686], ["C", 0.1667, 1.0, 0.0686], ["C", 0.3333, 0.3333, 0.0686], ["C", 0.5, 0.6667, 0.0686], ["C", 0.5, 0.1667, 0.0686], ["C", 0.6667, 0.5, 0.0686], ["C", 0.8333, 0.8333, 0.0686], ["C", 0.6667, 1.0, 0.0686], ["C", 0.8333, 0.3333, 0.0686], ["C", 0.0, 0.6667, 0.0686], ["C", 0.0, 0.1667, 0.0686], ["Si", 0.1667, 0.5, 0.1099], ["Si", 0.3333, 0.8333, 0.1099], ["Si", 0.1667, 1.0, 0.1099], ["Si", 0.3333, 0.3333, 0.1099], ["Si", 0.5, 0.6667, 0.1099], ["Si", 0.5, 0.1667, 0.1099], ["Si", 0.6667, 0.5, 0.1099], ["Si", 0.8333, 0.8333, 0.1099], ["Si", 0.6667, 1.0, 0.1099], ["Si", 0.8333, 0.3333, 0.1099], ["Si", 0.0, 0.6667, 0.1099], ["Si", 0.0, 0.1667, 0.1099], ["C", 0.1667, 0.6667, 0.1237], ["C", 0.3333, 0.0, 0.1237], ["C", 0.1667, 0.1667, 0.1237], ["C", 0.3333, 0.5, 0.1237], ["C", 0.5, 0.8333, 0.1237], ["C", 0.5, 0.3333, 0.1237], ["C", 0.6667, 0.6667, 0.1237], ["C", 0.8333, 0.0, 0.1237], ["C", 0.6667, 0.1667, 0.1237], ["C", 0.8333, 0.5, 0.1237], ["C", 0.0, 0.8333, 0.1237], ["C", 0.0, 0.3333, 0.1237], ["Si", 0.1667, 0.6667, 0.1648], ["Si", 0.3333, 0.0, 0.1648], ["Si", 0.1667, 0.1667, 0.1648], ["Si", 0.3333, 0.5, 0.1648], ["Si", 0.5, 0.8333, 0.1648], ["Si", 0.5, 0.3333, 0.1648], ["Si", 0.6667, 0.6667, 0.1648], ["Si", 0.8333, 0.0, 0.1648], ["Si", 0.6667, 0.1667, 0.1648], ["Si", 0.8333, 0.5, 0.1648], ["Si", 0.0, 0.8333, 0.1648], ["Si", 0.0, 0.3333, 0.1648], ["C", 1.0, 0.5, 0.1785], ["C", 0.1667, 0.8333, 0.1785], ["C", 0.0, 0.0, 0.1785], ["C", 0.1667, 0.3333, 0.1785], ["C", 0.3333, 0.6667, 0.1785], ["C", 0.3333, 0.1667, 0.1785], ["C", 0.5, 0.5, 0.1785], ["C", 0.6667, 0.8333, 0.1785], ["C", 0.5, 1.0, 0.1785], ["C", 0.6667, 0.3333, 0.1785], ["C", 0.8333, 0.6667, 0.1785], ["C", 0.8333, 0.1667, 0.1785], ["Si", 1.0, 0.5, 0.2198], ["Si", 0.1667, 0.8333, 0.2198], ["Si", 0.0, 0.0, 0.2198], ["Si", 0.1667, 0.3333, 0.2198], ["Si", 0.3333, 0.6667, 0.2198], ["Si", 0.3333, 0.1667, 0.2198], ["Si", 0.5, 0.5, 0.2198], ["Si", 0.6667, 0.8333, 0.2198], ["Si", 0.5, 1.0, 0.2198], ["Si", 0.6667, 0.3333, 0.2198], ["Si", 0.8333, 0.6667, 0.2198], ["Si", 0.8333, 0.1667, 0.2198], ["C", 0.1667, 0.6667, 0.2335], ["C", 0.3333, 0.0, 0.2335], ["C", 0.1667, 0.1667, 0.2335], ["C", 0.3333, 0.5, 0.2335], ["C", 0.5, 0.8333, 0.2335], ["C", 0.5, 0.3333, 0.2335], ["C", 0.6667, 0.6667, 0.2335], ["C", 0.8333, 0.0, 0.2335], ["C", 0.6667, 0.1667, 0.2335], ["C", 0.8333, 0.5, 0.2335], ["C", 0.0, 0.8333, 0.2335], ["C", 0.0, 0.3333, 0.2335], ["H", 0.1667, 0.6667, 0.2569], ["H", 0.3333, 0.0, 0.2569], ["H", 0.1667, 0.1667, 0.2569], ["H", 0.3333, 0.5, 0.2569], ["H", 0.5, 0.8333, 0.2569], ["H", 0.5, 0.3333, 0.2569], ["H", 0.6667, 0.6667, 0.2569], ["H", 0.8333, 0.0, 0.2569], ["H", 0.6667, 0.1667, 0.2569], ["H", 0.8333, 0.5, 0.2569], ["H", 0.0, 0.8333, 0.2569], ["H", 0.0, 0.3333, 0.2569], ["B", 0.724, 0.7152, 0.9507], ["O", 0.85, 0.1668, 0.6351], ["O", 0.7384, 0.8738, 0.6798], ["O", 0.0307, 0.6768, 0.6761], ["O", 0.5166, 0.0142, 0.9626], ["O", 0.1992, 0.5098, 0.8913], ["Y", 0.1215, 0.1885, 0.6647], ["B", 0.8073, 0.1648, 0.6632], ["O", 0.8294, 0.9966, 0.9223], ["B", 0.4798, 0.5674, 0.8719], ["B", 0.0612, 0.6642, 0.6478], ["O", 0.4382, 0.8705, 0.8179], ["O", 0.1527, 0.8775, 0.7294], ["Y", 0.4924, 0.3242, 0.7164], ["O", 0.5773, 0.2998, 0.8418], ["O", 0.5412, 0.156, 0.7295], ["O", 0.2946, 0.8098, 0.7718], ["B", 0.8643, 0.9316, 0.7754], ["B", 0.7038, 0.5865, 0.7172], ["O", 0.8557, 0.1501, 0.9629], ["B", 0.1815, 0.5743, 0.8206], ["O", 0.2435, 0.5923, 0.6802], ["B", 0.6524, 0.3501, 0.9388], ["B", 0.3821, 0.7696, 0.7942], ["B", 0.1033, 0.0585, 0.8746], ["Y", 0.1839, 0.9525, 0.7766], ["O", 0.1447, 0.6513, 0.9224], ["Y", 0.6043, 0.7743, 0.7208], ["O", 0.7473, 0.0449, 0.7292], ["O", 0.3251, 0.6625, 0.9666], ["O", 0.0086, 0.0012, 0.6355], ["B", 0.1047, 0.3683, 0.7406], ["O", 0.0935, 0.6338, 0.8173], ["O", 0.1766, 0.3539, 0.9667], ["O", 0.5358, 0.3537, 0.9282], ["B", 0.8691, 0.1573, 0.7161], ["O", 0.1705, 0.3421, 0.6327], ["B", 0.7007, 0.6103, 0.8975], ["O", 0.3374, 0.201, 0.6331], ["O", 0.5267, 0.4577, 0.7979], ["O", 0.1452, 0.4637, 0.8405], ["O", 0.055, 0.2009, 0.9276], ["O", 0.6507, 0.8292, 0.6318], ["O", 0.3503, 0.2127, 0.9638], ["O", 0.487, 0.4666, 0.6335], ["O", 0.5892, 0.3196, 0.7668], ["O", 0.4896, 0.8539, 0.9224], ["B", 0.3976, 0.8101, 0.7527], ["B", 0.6101, 0.2098, 0.7544], ["B", 0.6935, 0.2291, 0.9023], ["O", 0.249, 0.1266, 0.7367], ["Y", 0.4251, 0.6242, 0.9326], ["O", 0.5162, 0.03, 0.6333], ["B", 0.6294, 0.8099, 0.6604], ["O", 0.5647, 0.5545, 0.7282], ["B", 0.5331, 0.9834, 0.935], ["O", 0.2051, 0.3223, 0.7445], ["O", 0.909, 0.6495, 0.8459], ["O", 0.3496, 0.4556, 0.8599], ["O", 0.0166, 0.5309, 0.965], ["O", 0.3043, 0.6261, 0.8053], ["O", 0.6901, 0.1593, 0.7696], ["O", 0.402, 0.807, 0.7238], ["O", 0.6585, 0.7856, 0.964], ["B", 0.6055, 0.2063, 0.8538], ["O", 0.7792, 0.7833, 0.782], ["O", 0.1534, 0.7929, 0.9634], ["B", 0.2287, 0.4751, 0.8638], ["O", 0.3498, 0.0419, 0.813], ["O", 0.8267, 0.6743, 0.6341], ["O", 0.6833, 0.1629, 0.6702], ["O", 0.5168, 0.0547, 0.8498], ["B", 0.4213, 0.3443, 0.9467], ["O", 0.7491, 0.3477, 0.9189], ["B", 0.4292, 0.9898, 0.8248], ["O", 0.4858, 0.4841, 0.9654], ["B", 0.1088, 0.5678, 0.8984], ["O", 0.8999, 0.1714, 0.686], ["O", 0.2449, 0.1967, 0.7848], ["O", 0.3701, 0.3219, 0.6763], ["Y", 0.1619, 0.6734, 0.713], ["O", 0.1932, 0.1342, 0.8559], ["O", 0.9827, 0.0113, 0.9634], ["B", 0.1082, 0.6588, 0.9512], ["O", 0.3413, 0.6701, 0.6326], ["O", 0.8305, 0.6167, 0.895], ["O", 0.0088, 0.9751, 0.8931], ["O", 0.9773, 0.7555, 0.7998], ["O", 0.6805, 0.3463, 0.9669], ["O", 0.5947, 0.5463, 0.8766], ["B", 0.1579, 0.9988, 0.719], ["O", 0.7154, 0.4747, 0.7069], ["B", 0.6261, 0.4456, 0.7831], ["B", 0.8351, 0.6966, 0.7877], ["Y", 0.9138, 0.8053, 0.6718], ["O", 0.4956, 0.7188, 0.6735], ["O", 0.132, 0.5026, 0.7418], ["O", 0.965, 0.2545, 0.7345], ["Y", 0.3816, 0.2829, 0.8246], ["O", 0.794, 0.9466, 0.8718], ["O", 0.6737, 0.6734, 0.9218], ["O", 0.49, 0.7903, 0.7708], ["B", 0.3529, 0.6539, 0.6618], ["O", 0.0115, 0.533, 0.6339], ["O", 0.6436, 0.293, 0.6331], ["O", 0.316, 0.3592, 0.9271], ["O", 0.4799, 0.6873, 0.8803], ["O", 0.8029, 0.7312, 0.7158], ["O", 0.8109, 0.6745, 0.964], ["B", 0.609, 0.1622, 0.6452], ["O", 0.7716, 0.5534, 0.7822], ["O", 0.7204, 0.2364, 0.8728], ["O", 0.5978, 0.0913, 0.9125], ["O", 0.0937, 0.0111, 0.6949], ["O", 0.1435, 0.798, 0.6334], ["O", 0.7919, 0.0099, 0.7785], ["B", 0.7441, 0.0748, 0.7601], ["B", 0.1782, 0.2979, 0.9401], ["B", 0.4058, 0.3365, 0.6474], ["O", 0.9984, 0.9859, 0.7661], ["B", 0.9924, 0.6708, 0.8219], ["O", 0.0064, 0.554, 0.8792], ["B", 0.931, 0.0912, 0.9453], ["B", 0.9121, 0.6025, 0.8738], ["Y", 0.5885, 0.9224, 0.8778], ["B", 0.2194, 0.2143, 0.7569], ["B", 0.8719, 0.9743, 0.8962]]}, "definitions": "The barrier for holes is the channel's valence edge less the insulator's, and that for electrons is the insulator's conduction edge less the channel's. By our own rule, the glass's valence edge passes over one filled level for every 20 anions, which in oxides usually puts it 0.2 to 0.7 eV under the highest, and with nitrogen can put it further. Its conduction edge passes over up to as many empty levels that are spread over fewer than ten atoms.", "run_times": ["r²SCAN and HSE06 on the channel's crystal (8 atoms): 8 s on 16 vCPUs (Intel Xeon).", "melt, quench and vibrations of the glass with PET-MAD, 6 runs (125 atoms): 1,165 to 4,901 s each on 4 vCPUs (AMD EPYC, Intel Xeon).", "r²SCAN relaxation of the glass in the DFT code, 6 runs (125 atoms): 415 to 744 s each on 16 vCPUs (AMD EPYC, Intel Xeon).", "levels of the glass in the DFT code, once with HSE06 and twice with dielectric-dependent PBE0, 6 runs (125 atoms): 225 to 675 s each on 16 vCPUs (AMD EPYC, Intel Xeon).", "melt and quench of the insulator on the channel with PET-MAD, 10 runs (295 atoms): 1,354 to 3,001 s each on 16 vCPUs (AMD EPYC, Intel Xeon).", "r²SCAN relaxation of the stack in the DFT code, 10 runs (391 atoms): 212 to 540 s each on 16 vCPUs (Intel Xeon)."]}